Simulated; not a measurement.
{"formula": "Ga2Te2Se", "space_group": "Cc", "property": "large polarons", "method": {"name": "r²SCAN+rVV10, by Fröhlich's model and Feynman's solution of it, from the band masses, the Born charges and the vibrations at Γ, with the response to a field in r²SCAN", "program": "dft", "known_error": "In our tests on six simple semiconductors and halides, the electrons' coupling lay within 20% of the value that follows from measurements in five (listed by Devreese, arXiv:cond-mat/0004497) and was half of it in CuCl (whose measured phonon we took from memory), and holes, edges of d or f bands and compounds of Pb, Bi or Po weren't tested."}, "notes": ["Spin–orbit coupling is left out. Where an edge is made of the levels of Te or Se, other than s levels, it can change that carrier's mass severalfold, and the other values change with the mass.", "Masses are in electron masses, at the polar phonons' energy from each band edge, and α is the Fröhlich coupling. The model leaves out short-range forces, which can trap a carrier whatever its α.", "Here k is in the reciprocal vectors of the cell that is given.", "The remaining notes are on the crystal's structure and ground state.", "The gap in r²SCAN+rVV10 is typically 20 to 30% too narrow, by our tests.", "With spin–orbit coupling a gap in r²SCAN+rVV10 is usually too narrow, so it needn't be nearer the real one than the gap without."], "caution": "Some of these results are doubtful; see the notes after them.", "structure": {"cell": {"a": 12.297, "b": 7.06, "c": 7.907, "beta": 120.76}, "sites": [["Ga", "4a", 0, 0.057, 0], ["Ga", "4a", 0.1551, 0.3948, 0.4973], ["Te", "4a", 0.0133, 0.4159, 0.1093], ["Te", "4a", 0.3562, 0.3877, 0.1137], ["Se", "4a", 0.1992, 0.0888, 0.6331]], "relaxed_in": "r²SCAN+rVV10", "starting_structure": "a calculated one from the Open Quantum Materials Database"}, "values": {"electron_frohlich_coupling": 0.629, "electron_polaron_binding_meV": 12, "electron_polaron_mass_m_e": 0.32, "hole_frohlich_coupling": 0.741, "hole_polaron_binding_meV": 16, "hole_polaron_mass_m_e": 0.75, "mean_longitudinal_polar_phonon_meV": 20}, "ground_state": {"method": "r²SCAN+rVV10", "program": "dft", "energy_above_hull_meV_per_atom": 15, "magnetic_order": "none"}, "notes_on_the_results": {"notes": ["ε∞ is 8.19 and ε₀ is 11.6, and 1/ε∞ − 1/ε₀, as a mean over directions, is 0.0351. The longitudinal polar modes that screen most lie between 7 and 35 meV. One mean stands for them only roughly.", "Electrons, at Γ: the conductivity mass is 0.28, and α uses ⟨√m⟩² = 0.39. Summed over the polar modes, α is 0.63, and with a mean phonon of 20 meV the length √(ħ/2mω) is 22.4 Å. The polaron is bound by 12.4 meV, and its mass is 0.32. With the band's anisotropy, the coupling adds to the polaron's mass, to first order, as α = 0.83 would in a round band. By direction and band, the masses run from about 0.18 to 3.1 or more, so one mass stands for them only roughly. Another valley at a point near k = (0.99, 0.34, −0.34), 0.14 eV further from the gap, is left out.", "Holes, at Γ: the conductivity mass is 0.62, and α uses ⟨√m⟩² = 0.70. Summed over the polar modes, α is 0.74, and with a mean phonon of 21 meV the length √(ħ/2mω) is 16.1 Å. The polaron is bound by 15.8 meV, and its mass is 0.75. With the band's anisotropy, the coupling adds to the polaron's mass, to first order, as α = 1.13 would in a round band. By direction and band, the masses run from about 0.17 to 3.3 or more, so one mass stands for them only roughly.", "Each band within 0.12 eV of an edge is calculated out to 0.4 Å⁻¹ from it, and interpolated smoothly between the calculated directions. The conductivity mass is from the carriers' mean squared speed in those bands, by Boltzmann's weights. Their kT is set to two fifths of the phonons' energy, so that a parabolic band's current would be carried at that energy.", "For the coupling and the range of masses, a band is taken as a parabola in each direction, which understates α and the polaron's mass where it flattens further out. Where it doesn't reach the phonons' energy, the parabola is fitted where it comes nearest to that, and is rough. In the coupling, a split-off band counts by its Boltzmann factor at 300 K, or is left out if it's over 0.04 eV away and flat in some direction. A polaron's mass is the conductivity mass times the factor that Feynman's whole solution gives for the ellipsoid that best fits its band.", "With so narrow a calculated gap, ε∞ and a light band's mass can be far off, and the polarons' values with them."]}, "run_times": {"this_property": ["r²SCAN+rVV10 finite-difference Γ-point phonons with their ground state (10 atoms, 100 k-points): 4.3 min on 16 vCPUs (Intel Xeon).", "r²SCAN DFPT permittivity and Born charges with their ground state (10 atoms, 100 k-points, further k-points of its own for the field's response): 96 s on 16 vCPUs (AMD EPYC).", "r²SCAN+rVV10 single point with band energies (10 atoms, 36 k-points, bands at 105 k-points): 11 s on 16 vCPUs (AMD EPYC).", "r²SCAN+rVV10 single point with band energies, 3 runs (10 atoms, 36 k-points): from 28 s (bands at 30 k-points) to 32 s (bands at 38 k-points) on 4 vCPUs (Intel Xeon), summing to 88 s.", "Together these used 1.7 vCPU-hours."]}}